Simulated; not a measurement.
{"formula": "SrPdIn", "space_group": "Pbcm", "property": "relaxed structure and formation energy", "method": {"name": "r²SCAN", "program": "dft", "known_error": "On alloys and other crystals with few anions or none in our tests, it missed measured formation enthalpies by 0.05 eV per atom and volumes by 1.5% on average. Its competing phases and elements may have used any of our builds. Put on one zero, their energies agreed within 0.13 meV per atom in nine of ten, but about one magnetic run in fifty ended in another state."}, "notes": ["A learned potential took the relaxation's first steps, and DFT finished it. No distortion of lower symmetry was looked for, except any that an order of spins or orbitals brings, so the crystal may be unstable against one.", "The hull is built from a list of measured and predicted phases of these elements, in the same method. Most of those were relaxed by a learned potential and then loosely by DFT, which in a few left the potential's cell as it was.", "In our tests the cohesive energies of 22 transition metals missed by 0.4 eV per atom on average, and a compound carries its elements' errors in proportion.", "The states at the Fermi level are averaged over about 0.1 eV.", "The formation energy is relative to fcc Sr (ferromagnetic in r²SCAN, unlike the real metal; the moments lower that metal by about 8 meV per Sr atom), fcc Pd (ferromagnetic in r²SCAN, unlike the real metal; the moments lower that metal by about 10 meV per Pd atom) and tetragonal In."], "structure": {"cell": {"a": 5.979, "b": 8.247, "c": 6.242}, "sites": [["Sr", "4d", 0.145, 0.0954, 0.25], ["Pd", "4d", 0.3636, 0.4696, 0.25], ["In", "4c", 0.6148, 0.25, 0]], "relaxed_in": "r²SCAN", "before_relaxation": {"source": "a calculated one from the Alexandria database", "space_group": "Pbcm", "cell": {"a": 6.032, "b": 8.215, "c": 6.343}, "sites": [["Sr", "4d", 0.146, 0.0968, 0.25], ["Pd", "4d", 0.3596, 0.4676, 0.25], ["In", "4c", 0.6183, 0.25, 0]]}}, "values": {"formation_energy_eV_per_atom": -0.679, "energy_above_hull_meV_per_atom": 41, "cohesive_energy_eV_per_atom": 3.44, "band_gap_eV": 0.0, "states_at_fermi_level_per_eV_per_atom": 0.44, "unenhanced_sommerfeld_coefficient_mJ_per_K2_per_mol_of_atoms": 1.03, "density_g_per_cm3": 6.67, "volume_Å3_per_atom": 25.65, "magnetic_order": "none", "dimensions_of_bonding": 3, "is_polar": false, "nearest_neighbours_Å": {"Pd–In": 2.79, "Sr–Pd": 3.12}, "neighbours": {"Sr": "5 Pd at 3.12 to 3.43 Å, 6 In (2 at 3.46, 2 at 3.55 and 2 at 3.76 Å) and 4 Sr (2 at 3.90 and 2 at 4.03 Å)", "Pd": "4 In (2 at 2.79 and 2 at 2.82 Å) and 5 Sr at 3.12 to 3.43 Å", "In": "4 Pd (2 at 2.79 and 2 at 2.82 Å), 2 In at 3.12 Å and 6 Sr (2 at 3.46, 2 at 3.55 and 2 at 3.76 Å) [distorted icosahedron]"}, "shortest_distances_of_other_pairs_Å": {"Pd–Pd": 3.56}, "lowest_mixture_of_other_formulas": [{"formula": "Sr2Pd2In", "space_group": "C2/c", "share_of_atoms": 0.556, "formation_energy_eV_per_atom": -0.71, "structure_is_from": "the Materials Project"}, {"formula": "SrPdIn2", "space_group": "Cmcm", "share_of_atoms": 0.444, "formation_energy_eV_per_atom": -0.697, "structure_is_from": "the Materials Project"}], "energy_above_that_mixture_meV_per_atom": 26}, "notes_on_the_results": {"notes": ["The crystal lies 41 meV per atom above another structure of this formula, one from the Materials Project in space group Pnma. That structure has a formation energy of −0.720 eV per atom and 24.9 Å³ per atom, and is listed with 12 atoms in its primitive cell. On its own mesh of k-points, that structure's gap is zero in r²SCAN. The Materials Project or the COD lists a sample in that space group.", "No lower state came from starting with parallel spins."]}, "run_times": {"relaxation_and_ground_state": ["The learned potential PET-MAD, first guess at the structure, which DFT may not use (12 atoms): 13 s on 4 vCPUs (AMD EPYC).", "r²SCAN single point, 4 runs (12 atoms): from 23 s (96 k-points, light settings) to 44 s (96 k-points, spin-polarised, light settings) on 4 vCPUs (Intel Xeon), summing to 2.0 min.", "r²SCAN single point (12 atoms, 280 k-points): 13 s on 16 vCPUs (Intel Xeon).", "r²SCAN relaxation (12 atoms, 144 k-points, 6 steps): 16 s on 16 vCPUs (Intel Xeon).", "r²SCAN single point with band energies (12 atoms, 150 k-points, bands at 148 k-points): 63 s on 16 vCPUs (Intel Xeon).", "Together these used 34 vCPU-minutes."]}}